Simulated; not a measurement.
{"formula": "Ra2SrSe3", "space_group": "P-3m1", "property": "point defect", "of": {"defect": "Li on Sr's site"}, "method": {"name": "DD-RSH-CAM supercell at one k-point, with the atoms held where r²SCAN+rVV10 left them after a search in PBEsol, and corrected for its size", "program": "VASP 6.6.1, with our DFT code for the band gap and the permittivities, and pydefect 0.10.1 for the correction", "known_error": "Four deep acceptors' levels were 0.4 to 1.2 eV deeper than measured."}, "notes": ["Charges from +3 to −1 were calculated, in a supercell of 54 atoms whose images lie 14.0 Å apart. There, at one mean-value k-point, away from Γ, VASP relaxed 21 defect structures with PBEsol, and then, with r²SCAN+rVV10, the best at each charge that the defect held. A relaxation stops, often at its first step in the second functional, once it is predicted to gain under 4 meV more in the first or 8 meV in the second, and that gain is counted. One that runs out of steps may have up to 50 meV left. The size correction (after Kumagai and Oba) uses a static permittivity of 11.4 to 11.6 by axis.", "VASP then ran DD-RSH-CAM on six of the defect's structures and on the perfect cell, with the atoms held. Those are the states that were stable in r²SCAN or might become so, and the hybrid hasn't tested any other charge. The valence-band top is the perfect cell's highest level, moved by r²SCAN's step from its k-point to the true top, and the gap of 3.6 eV is DD-RSH-CAM's by our DFT code. These values leave out spin–orbit coupling, which narrows the ground state's gap by 0.14 eV. DD-RSH-CAM's share of exact exchange falls from 100% at short range to 21% at long range, which is the inverse of the crystal's electronic permittivity, and is half way between at 0.4 Å.", "This Li has no valence electron left to give once the defect's charge is −1, so at +3 the further holes are on the host's atoms. Only the nearest neighbours are listed, so longer bonds may be left out.", "The remaining notes are on the crystal's structure and ground state.", "Nearly all the compounds of Ra from which the hull is built are copies of like elements' compounds, so a missing competing phase is likelier than usual.", "The gap in r²SCAN+rVV10 is typically 20 to 30% too narrow, by our tests.", "With spin–orbit coupling a gap in r²SCAN+rVV10 is usually too narrow, so it needn't be nearer the real one than the gap without."], "caution": "Some of these results are doubtful; see the notes after them.", "values": {"host_band_gap_eV": 3.6, "stable_charges": [3, 2, -1], "transition_levels": [{"charges": "+3/+2", "above_valence_band_eV": 0.81, "below_conduction_band_eV": 2.8}, {"charges": "+2/-1", "above_valence_band_eV": 0.85, "below_conduction_band_eV": 2.75}]}, "structure": {"cell": {"a": 4.67, "c": 11.512}, "sites": [["Ra", "2d", "1/3", "2/3", 0.3243], ["Sr", "1a", 0, 0, 0], ["Se", "1b", 0, 0, 0.5], ["Se", "2d", "1/3", "2/3", 0.8514]], "relaxed_in": "r²SCAN+rVV10", "starting_structure": "a guess, made by putting other elements into another crystal's structure, with its cell estimated from like compounds, by learned potentials and a fit to DFT's volumes"}, "ground_state": {"method": "r²SCAN+rVV10", "program": "our DFT code", "energy_above_hull_meV_per_atom": 22, "magnetic_order": "none"}, "notes_on_the_results": {"notes": ["As the Fermi level rises through the gap, the defect's charge goes from +3 to +2, then −1. (+3/+2) lies 0.81 eV above the valence-band top and 2.80 eV below the conduction-band bottom. (+2/−1) lies 0.85 eV above the valence-band top and 2.75 eV below the conduction-band bottom. It takes more than one electron at once (negative U), and there the charge +1 lies 0.12 eV higher and 0 lies 0.15 eV higher.", "Counting from the valence-band top, the study from r²SCAN+rVV10's energies, in HSE06's gap of 3.0 eV, has (+3/0) unsettled at 0.21 eV; (0/−1) at 0.74 eV. That puts (0/−1) 2.22 eV below HSE06's conduction-band bottom. That study's energy at a charge of 0 isn't plain r²SCAN's, whose self-interaction tends to spread a carrier. The trapped hole's energy is taken from its orbital, as calculated in the same structure without that carrier.", "At a charge of −1, it has 3 Se at 2.74 to 2.88 Å, where Sr had 6 Se at 3.19 Å (of which 3 Se are now 3.80 to 3.97 Å away), and lies 0.8 Å off the site. At a charge of +2, with one unpaired electron and 93% of the atoms' spin on three Se, it has 4 Se at 2.60 to 2.74 Å, where Sr had 6 Se at 3.19 Å (of which 2 Se are now 3.97 Å away), and lies 1.1 Å off the site, and one Se atom has moved 2.6 Å towards the defect's site, and two Se have formed a bond of 2.58 Å. At a charge of +3, it has 4 Se at 2.52 to 2.66 Å, where Sr had 6 Se at 3.19 Å (of which 2 Se are now 3.92 Å away), and lies 1.4 Å off the site, and one Se atom has moved 2.5 Å towards the defect's site, and two Se have formed a bond of 2.41 Å.", "With self-interaction taken out, the study in r²SCAN traps a hole 0.74 eV from the valence-band top, at a charge of 0. Methods can differ by half an eV or more on such a carrier, even on one structure."]}, "run_times": {"this_property": ["Our DFT code, r²SCAN DFPT permittivity and Born charges with their ground state (6 atoms, 72 k-points, 72-point k-mesh for the field's response in a reduced basis, 400-point k-mesh for the sum of the electric susceptibility): 7.7 min on 4 vCPUs (Intel Xeon).", "Our DFT code, RPA@r²SCAN dielectric matrix at one q-point with its ground state (6 atoms, 4 k-points, 907 empty bands, 150 eV screening cutoff): 15 s on 16 vCPUs (Intel Xeon).", "Our DFT code, DD-RSH-CAM single point (6 atoms, 50 k-points): 60 s on 16 vCPUs (Intel Xeon).", "Our DFT code, DD-RSH-CAM's screened stand-in single point with band energies (6 atoms, 50 k-points, bands at 1 k-point): 1.7 min on 16 vCPUs (AMD EPYC).", "Our DFT code, r²SCAN single point, 2 runs (6 atoms): 9 s (50 k-points) and 15 s (243 k-points) on 4 vCPUs (Intel Xeon).", "Our DFT code, r²SCAN single point with band energies, 3 runs (6 atoms): from 8 s (72 k-points, bands at 4 k-points) to 17 s (50 k-points, bands at 52 k-points) on 4 vCPUs (Intel Xeon), summing to 38 s.", "Our DFT code, HSE06 single point with band energies (6 atoms, 50 k-points, bands at 1 k-point): 1.7 min on 16 vCPUs (Intel Xeon).", "Our DFT code, r²SCAN DFPT Γ-point phonons, permittivity and Born charges with their ground state (6 atoms, 72 k-points, 72-point k-mesh for the field's response in a reduced basis, 400-point k-mesh for the sum of the electric susceptibility): 3.1 min on 16 vCPUs (Intel Xeon).", "pydefect, finite-size charge corrections, 35 runs: 2 to 3 s each on 4 vCPUs, summing to 87 s.", "Its runs, timed or not, include those on the perfect crystal, and the semilocal search for the defect's structures."]}}